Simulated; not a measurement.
{"formula": "EuPb3", "space_group": "Pm-3m", "property": "magnetic moments under pressure", "method": {"name": "r²SCAN, from cells of slightly less and more volume with the shape and atoms relaxed, at 0 K", "program": "dft", "known_error": "In our tests of r²SCAN on three strongly magnetic metals, the net moment's fall with pressure was within 12% of the measured one in two of them, but three times too small in YFe₂, and in 29 crystals whose d ln m/d ln V was 1 or more, another meta-GGA found no magnetic order in half, and typically differed by a factor of two in the rest."}, "notes": ["The values leave out spin–orbit coupling.", "The remaining notes are on the crystal's structure and ground state.", "r²SCAN puts Eu's filled 4f levels too high, which narrows the gap of a compound of divalent Eu or closes it, and its volume can be 5% too small.", "r²SCAN can choose the wrong magnetic order in a metal."], "caution": "The crystal's structure or ground state is in some doubt; see the notes after the results.", "structure": {"cell": {"a": 4.932}, "sites": [["Eu", "1a", 0, 0, 0], ["Pb", "3c", 0, 0.5, 0.5]], "relaxed_in": "r²SCAN", "starting_structure": "a measured one from the Crystallography Open Database"}, "values": {"log_moment_slope_with_log_volume": 0.02, "hydrostatic_bulk_modulus_GPa": 43.4}, "ground_state": {"method": "r²SCAN", "program": "dft", "energy_above_hull_meV_per_atom": 0, "magnetic_order": "antiferromagnetic"}, "notes_on_the_results": {"notes": ["With 2% less and more volume (steps of 0.02 in ln V), and the shape and atoms relaxed, in the same magnetic order, the pressure changes by +0.91 and −0.83 GPa, which is a bulk modulus of 43.4 GPa.", "The integral of the spin density's size, which is 1.81 μB per atom, changes by −0.04% when squeezed and by +0.04% when stretched, so d ln m/d ln V is 0.02.", "The remaining notes are on the crystal's structure and ground state.", "Learned potentials relaxed some other structures of this formula and put them higher, and DFT didn't calculate them, so one may still be lower.", "Spin–orbit coupling takes the ground state's density of states at the Fermi level from 0.27 to 0.40 per eV per atom."]}, "run_times": {"this_property": ["r²SCAN relaxation in a fixed cell, 5 runs (8 atoms, 384 k-points, spin-polarised, 1 step): 7 to 16 s each on 16 vCPUs (AMD EPYC), summing to 63 s."]}}